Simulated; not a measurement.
{"series": "Permittivity and gap: perovskite ATiO₃ with 4 La for A and 4 Al for Ti in 8 formula units, with its cations in a quasi-random order, stress-free", "what_changes": "A", "about": "These values are gathered from the members' own records, and the series may have further members that aren't given here. A pair of members is compared in the methods that have both. The methods disagree on it if two put it in opposite orders, each by more than any stated margin, and it's otherwise too close to tell if one is within that margin. Signs are counted likewise. A percentage is null where the mean size is within the margin. Agreement between methods doesn't show that they're right.", "quantities": [{"quantity": "1000 over the mean static permittivity", "methods_and_checks": [{"for": ["Ba"], "about": "DFT in VASP at 0 K, in small ordered cells, from structures that the learned potential PET-MAD proposed. Each functional has its own relaxations. A ferroelectric cell's permittivity is that of one frozen domain. So a dopant or strain that makes it more polar can lower it here, and yet raise it at room temperature, by bringing the Curie point nearer. No such permittivity has a check against measurements. Of the checks against measurements that bear on such cells, r²SCAN+rVV10 passed 2 and missed 3, as the members' records say. It missed the check of changes with doping and alloying. A doped cell is one arrangement in one shape of cell, either of which can decide the sign of a change."}, {"for": ["Ca"], "about": "DFT in VASP at 0 K, in small ordered cells, from structures that the learned potential PET-MAD proposed. Each functional has its own relaxations. A ferroelectric cell's permittivity is that of one frozen domain. So a dopant or strain that makes it more polar can lower it here, and yet raise it at room temperature, by bringing the Curie point nearer. No such permittivity has a check against measurements. Of the checks against measurements that bear on such cells, r²SCAN+rVV10 passed 2 and missed 3, as the members' records say. It missed the check of changes with doping and alloying. A doped cell is one arrangement in one shape of cell, either of which can decide the sign of a change. Undoped CaTiO₃'s permittivity in r²SCAN+rVV10 is about 290 to 590 along its axes, against a measured 170 at room temperature (quoted by Železný and others)."}, {"for": ["Sr"], "about": "DFT in VASP at 0 K, in small ordered cells, from structures that the learned potential PET-MAD proposed. Each functional has its own relaxations. A ferroelectric cell's permittivity is that of one frozen domain. So a dopant or strain that makes it more polar can lower it here, and yet raise it at room temperature, by bringing the Curie point nearer. No such permittivity has a check against measurements. Of the checks against measurements that bear on such cells, r²SCAN+rVV10 passed 2 and missed 3, as the members' records say. It missed the check of changes with doping and alloying. A doped cell is one arrangement in one shape of cell, either of which can decide the sign of a change. Undoped SrTiO₃ is slightly ferroelectric here in r²SCAN+rVV10 and PBEsol, but not in the LDA, so a change that undoes this can raise its permittivity. The real crystal isn't polar even when cold, because of its ions' quantum motion, which is left out here."}], "members": [{"member": "Ba", "note": "As the cell repeats, its added La and Al atoms form an endless network of sites under 4 Å apart. By formal charges, its ions' shifts give a polarisation in µC/cm² of 1.5 in r²SCAN+rVV10, 0.8 in PBEsol and 1 in the LDA. Its own record lists a doubt.", "r²SCAN+rVV10": 15.9, "PBEsol": 12.3, "LDA": 16.1}, {"member": "Ca", "note": "As the cell repeats, its added La and Al atoms form an endless network of sites under 4 Å apart. By formal charges, its ions' shifts give a polarisation in µC/cm² of 0.8 in r²SCAN+rVV10, 1.1 in PBEsol and 0.8 in the LDA. Its own record lists a doubt.", "r²SCAN+rVV10": 22.6, "PBEsol": 20.9, "LDA": 24.2}, {"member": "Sr", "note": "As the cell repeats, its added La and Al atoms form an endless network of sites under 4 Å apart. By formal charges, its ions' shifts give a polarisation in µC/cm² of 1.2 in r²SCAN+rVV10, 1.4 in PBEsol and 1.4 in the LDA.", "r²SCAN+rVV10": 23.3, "PBEsol": 21.0, "LDA": 24.4}], "agreement": {"margin": 0.4, "all methods": {"on_each_member's_sign": {"agree": 3, "disagree": 0}, "on_each_pair's_order": {"agree": 2, "disagree": 0, "too_close_to_tell": 1}}, "PBEsol against r²SCAN+rVV10": {"on_each_member's_sign": {"agree": 3, "disagree": 0}, "on_each_pair's_order": {"agree": 2, "disagree": 0, "too_close_to_tell": 1}, "mean_difference": -2.53, "mean_absolute_difference_as_percent_of_the_mean_size": 12.3, "mean_absolute_difference_in_changes_between_members_as_percent_of_their_mean_size": 25.7}, "LDA against r²SCAN+rVV10": {"on_each_member's_sign": {"agree": 3, "disagree": 0}, "on_each_pair's_order": {"agree": 2, "disagree": 0, "too_close_to_tell": 1}, "mean_difference": 0.967, "mean_absolute_difference_as_percent_of_the_mean_size": 4.7, "mean_absolute_difference_in_changes_between_members_as_percent_of_their_mean_size": 18.9}}}, {"quantity": "the permittivity between fields of ±1 MV/cm along the most polarisable axis", "methods_and_checks": ["DFT in VASP at 0 K, in small ordered cells, from structures that the learned potential PET-MAD proposed. Each functional has its own relaxations. Of the checks against measurements that bear on such cells, r²SCAN+rVV10 passed none and missed 1, as the members' records say. A doped cell is one arrangement in one shape of cell, either of which can decide the sign of a change."], "members": [{"member": "Ba", "note": "As the cell repeats, its added La and Al atoms form an endless network of sites under 4 Å apart. Its own record lists a doubt.", "r²SCAN+rVV10": 75.3, "PBEsol": 105.0, "LDA": 76.9}, {"member": "Ca", "note": "As the cell repeats, its added La and Al atoms form an endless network of sites under 4 Å apart. Its own record lists a doubt.", "r²SCAN+rVV10": 47.0, "PBEsol": 50.4, "LDA": 43.9}, {"member": "Sr", "note": "As the cell repeats, its added La and Al atoms form an endless network of sites under 4 Å apart.", "r²SCAN+rVV10": 42.9, "PBEsol": 47.1, "LDA": 40.9}], "agreement": {"margin": 2.3, "all methods": {"on_each_member's_sign": {"agree": 3, "disagree": 0}, "on_each_pair's_order": {"agree": 3, "disagree": 0}}, "PBEsol against r²SCAN+rVV10": {"on_each_member's_sign": {"agree": 3, "disagree": 0}, "on_each_pair's_order": {"agree": 3, "disagree": 0}, "mean_difference": 12.4, "mean_absolute_difference_as_percent_of_the_mean_size": 22.6, "mean_absolute_difference_in_changes_between_members_as_percent_of_their_mean_size": 81.2}, "LDA against r²SCAN+rVV10": {"on_each_member's_sign": {"agree": 3, "disagree": 0}, "on_each_pair's_order": {"agree": 3, "disagree": 0}, "mean_difference": -1.17, "mean_absolute_difference_as_percent_of_the_mean_size": 4.1, "mean_absolute_difference_in_changes_between_members_as_percent_of_their_mean_size": 14.5}}}, {"quantity": "the gap, in eV", "methods_and_checks": ["DFT in VASP at 0 K, in small ordered cells, from structures that the learned potential PET-MAD proposed. Each functional has its own relaxations, but for the hybrids and any G₀W₀, which are on the r²SCAN+rVV10 structures. Of the checks against measurements that bear on such cells, HSE06 passed 1 and missed none, as the members' records say. A doped cell is one arrangement in one shape of cell, either of which can decide the sign of a change."], "members": [{"member": "Ba", "note": "As the cell repeats, its added La and Al atoms form an endless network of sites under 4 Å apart. Its own record lists a doubt.", "r²SCAN+rVV10": 2.58, "PBEsol": 2.24, "LDA": 2.23, "HSE06": 3.72, "dielectric-dependent hybrid": 3.83}, {"member": "Ca", "note": "As the cell repeats, its added La and Al atoms form an endless network of sites under 4 Å apart. Its own record lists a doubt.", "r²SCAN+rVV10": 2.82, "PBEsol": 2.49, "LDA": 2.5, "HSE06": 4.0, "dielectric-dependent hybrid": 4.19}, {"member": "Sr", "note": "As the cell repeats, its added La and Al atoms form an endless network of sites under 4 Å apart.", "r²SCAN+rVV10": 2.73, "PBEsol": 2.41, "LDA": 2.41, "HSE06": 3.91, "dielectric-dependent hybrid": 4.09}], "agreement": {"margin": 0.02, "all methods": {"on_each_member's_sign": {"agree": 3, "disagree": 0}, "on_each_pair's_order": {"agree": 3, "disagree": 0}}, "PBEsol against r²SCAN+rVV10": {"on_each_member's_sign": {"agree": 3, "disagree": 0}, "on_each_pair's_order": {"agree": 3, "disagree": 0}, "mean_difference": -0.33, "mean_absolute_difference_as_percent_of_the_mean_size": 12.2, "mean_absolute_difference_in_changes_between_members_as_percent_of_their_mean_size": 8.3}, "LDA against r²SCAN+rVV10": {"on_each_member's_sign": {"agree": 3, "disagree": 0}, "on_each_pair's_order": {"agree": 3, "disagree": 0}, "mean_difference": -0.33, "mean_absolute_difference_as_percent_of_the_mean_size": 12.2, "mean_absolute_difference_in_changes_between_members_as_percent_of_their_mean_size": 12.5}, "HSE06 against r²SCAN+rVV10": {"on_each_member's_sign": {"agree": 3, "disagree": 0}, "on_each_pair's_order": {"agree": 3, "disagree": 0}, "mean_difference": 1.17, "mean_absolute_difference_as_percent_of_the_mean_size": 43.1, "mean_absolute_difference_in_changes_between_members_as_percent_of_their_mean_size": 16.7}, "dielectric-dependent hybrid against r²SCAN+rVV10": {"on_each_member's_sign": {"agree": 3, "disagree": 0}, "on_each_pair's_order": {"agree": 3, "disagree": 0}, "mean_difference": 1.33, "mean_absolute_difference_as_percent_of_the_mean_size": 49.0, "mean_absolute_difference_in_changes_between_members_as_percent_of_their_mean_size": 50.0}}}]}